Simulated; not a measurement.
{"formula": "Tl3La2HoTe6", "space_group": "C2/m", "property": "refractive index and optical absorption", "method": {"name": "r²SCAN+rVV10 by independent particles, moved to HSE06's gap, without excitons, local fields, phonons or spin–orbit coupling", "program": "our DFT code", "known_error": "We have no test with 4f electrons held in the core, and in our tests on 54 other crystals with direct gaps over 1.2 eV, it missed the refractive index measured below the gap by 3% on average."}, "notes": ["Spin–orbit coupling, which is left out, narrows the band gap by an estimated 0.10 eV, but hardly changes the least direct one.", "The onsets share the error of HSE06's gap. In our tests on six semiconductors with 4f electrons in the core, HSE06's gap was narrower than the measured one, mostly an edge of absorption, by 0.35 eV on average and by up to 0.6.", "Coordinates of k are in the reciprocal axes of the conventional cell.", "The remaining notes are on the crystal's structure and ground state.", "Ho is calculated as trivalent, with its 4f electrons held in the core, so their moment and levels are left out. Its PAW file is pslibrary's, regenerated with an added f projector that was set by agreement with VASP.", "Without spin–orbit coupling, a narrow gap in r²SCAN+rVV10 of a compound of Sb, Te, Hg or Tl can be too wide as well as too narrow.", "The ground state's values with spin–orbit coupling are our DFT code's without it, plus the changes that VASP finds in r²SCAN, since our DFT code can't add it with our PAW files that hold 4f electrons in the core."], "caution": "Some of these results are doubtful; see the notes after them.", "values": {"refractive_index_at_long_wavelengths": 2.93, "electronic_permittivity": 8.56, "refractive_index_at_589_nm": 3.37, "refractive_index_at_589_nm_by_polarisation": {"along b": 3.37, "at 20° from a": 3.37, "at 38° from c": 3.38}, "birefringence_at_long_wavelengths": 0.024, "birefringence_at_589_nm": 0.01, "abbe_number": null, "onset_of_direct_absorption_at_1_per_μm_eV": 2.37, "onset_above_band_gap_eV": 1.18, "onset_of_direct_absorption_at_10_per_μm_eV": 2.86, "direct_absorption_at_589_nm_per_μm": 0.022, "efficiency_of_an_ideal_solar_cell_0.5_μm_thick_by_direct_absorption_percent": 6.4}, "structure": {"cell": {"a": 7.886, "b": 13.649, "c": 8.467, "beta": 108.07}, "sites": [["Tl", "2a", 0, 0, 0], ["Tl", "4g", 0, 0.3298, 0], ["La", "4h", 0, 0.1661, 0.5], ["Ho", "2d", 0, 0.5, 0.5], ["Te", "4i", 0.2548, 0, 0.7243], ["Te", "8j", 0.2334, 0.3398, 0.7202]], "relaxed_in": "r²SCAN+rVV10", "starting_structure": "a calculated one from the Alexandria database"}, "ground_state": {"method": "r²SCAN+rVV10", "program": "our DFT code", "energy_above_hull_meV_per_atom": 5, "magnetic_order_without_4f_moments": "none"}, "notes_on_the_results": {"notes": ["Every transition is moved up by 0.29 eV, which makes the least direct gap 1.82 eV, as in HSE06. The band gap in HSE06 is 1.19 eV, and without phonons nothing is absorbed between the two.", "The transition across r²SCAN+rVV10's least direct gap, at the zone-boundary point k = (0, 0, 0.5), is weak: its Kane energy 2|p|²/m is 0.03 eV, as a mean over polarisations. The first transition at that point whose mean Kane energy is 1 eV or more lies 1.26 eV higher.", "Direct absorption that is under 1 per μm, but can still matter in a thick piece, begins at the least direct gap of 1.82 eV.", "The polarisations' onsets lie close together: their spread, from where one reaches 1 per μm to where all do, is 0.06 eV.", "Up to 9 eV, the mean ε₂, smoothed by 0.1 eV, has peaks of 18 at 4.6 eV and 2.8 at 7.9 eV.", "Light of 589 nm lies above the direct gap, so the index there is the real part of a complex one, which we haven't tested and which can change fast with the wavelength. The mean index rises by 0.5358 from 656 to 486 nm, for an Abbe number of 4.4, which doesn't count, since the crystal absorbs at or near those wavelengths.", "Sunlight (AM1.5G) offers 40.6 mA/cm² above the band gap of 1.19 eV, of which a film 500 nm thick on a mirror, with no reflection at its front, absorbs 8.2 by direct transitions. With only the radiative loss of a perfect absorber with that gap, a film's efficiency would be 6.4%. With so indirect a gap a real film also absorbs with a phonon's help, as silicon does, and could be far more efficient.", "If p, d or f levels of Tl and Te form a band edge, spin–orbit coupling mixes them, which can brighten a weak or forbidden transition, though not one that parity forbids. The 4f electrons of Ho are held in the core, so every transition from or to them is missing, and the real crystal can absorb light below these onsets. r²SCAN+rVV10 misplaces the f levels of La, so the transitions from or to them are unreliable."]}, "run_times": {"this_property": ["Our DFT code, HSE06 single point with band energies (12 atoms, 36 k-points, bands at 6 k-points): 4.6 min on 32 vCPUs (Intel Xeon).", "Our DFT code, r²SCAN+rVV10 single point with independent-particle optics (12 atoms, 36 k-points, 187 bands, k·p interpolation between the k-points): 6.3 min on 4 vCPUs (Intel Xeon).", "Our DFT code, r²SCAN+rVV10 single point with independent-particle optics (12 atoms, 36 k-points, 1 k-point for the optics, 54 empty bands): 98 s on 4 vCPUs (Intel Xeon).", "Together these used 3.0 vCPU-hours."]}}